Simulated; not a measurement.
{"formula": "Y3O3S", "space_group": "R-3", "property": "effective masses", "method": {"name": "r²SCAN without spin–orbit coupling or phonons, as the bare bands' conductivity masses, averaged over each edge's carriers at 300 K", "program": "The DFT code and BoltzTraP2 26.3.1", "known_error": "We have no test on bands as narrow as its holes', whose masses depend strongly on the functional, and whose real carriers often hop as small polarons, while in our tests the electrons' masses of 12 semiconductors were 8% off HSE06's."}, "notes": ["A carrier's mass is the harmonic mean over directions.", "The distance to the next band is the least at one k-point, among the states within 0.1 eV of the edge.", "Coordinates of k are in the reciprocal axes of the conventional cell."], "values": {"electron_mass_mₑ": 0.63, "electron_masses_by_direction_mₑ": {"in the ab plane": 0.57, "along c": 0.78}, "electron_density_of_states_mass_mₑ": 0.64, "effective_density_of_conduction_states_at_300_K_per_cm3": 1.3e+19, "conduction_bottom_at": "zone-boundary point k = (0, 0, 1.5)", "distance_to_the_next_conduction_band_eV": 0.16, "hole_mass_mₑ": 3.7, "hole_masses_by_direction_mₑ": {"in the ab plane": 3.0, "along c": 6.9}, "hole_density_of_states_mass_mₑ": 12, "effective_density_of_valence_states_at_300_K_per_cm3": 9.8e+20, "valence_top_at": "near k = (0.42, −0.05, 1.24)", "distance_to_the_next_valence_band_eV": "over 3"}, "structure": {"cell": {"a": 6.538, "c": 19.648}, "sites": [["Y", "18f", -0.0003, 0.3337, 0.427], ["O", "18f", 0.0009, 0.6695, 0.1228], ["S", "6c", 0, 0, 0.3332]], "relaxed_in": "r²SCAN", "starting_structure": "a calculated one from the Alexandria database"}, "ground_state": {"method": "r²SCAN", "program": "dft", "energy_above_hull_meV_per_atom": 28, "magnetic_order": "none"}, "notes_on_the_results": {"notes": ["Holes, whose edge lies at a point near k = (0.42, −0.05, 1.24): 3.00 mₑ in the ab plane and 6.94 along c, with a harmonic mean of 3.70. Their density-of-states mass, with all bands and valleys, is 11.6 mₑ. At the edge's own wavevector, the next band lies 3.30 eV lower. Among the states within 0.1 eV of the edge, that vertical distance falls to about 3.12 eV.", "The remaining notes are on the crystal's structure and ground state.", "At its size, the gap in r²SCAN is typically 20 to 40% too narrow, by our tests, and can be under half the real one."]}, "run_times": {"this_property": ["r²SCAN single point with band energies, 6 runs (14 atoms, 100 k-points): from 8 s (bands at 73 k-points) to 19 s (bands at 320 k-points) on 16 vCPUs (AMD EPYC), summing to 91 s.", "r²SCAN single point with band energies (14 atoms, 100 k-points, bands at 1 k-point): 10 s on 4 vCPUs (AMD EPYC).", "BoltzTraP2, band interpolation and Boltzmann transport (14 atoms, 3 bands, 636 irreducible k-points): 28 s on 4 vCPUs (Intel Xeon).", "Together these used 27 vCPU-minutes."]}}